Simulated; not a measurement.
{"formula": "CaCu3Ga2Sb2O12", "space_group": "Pn-3", "property": "infrared spectrum", "method": {"name": "r²SCAN, from the harmonic vibrations at Γ and the Born charges, with those charges from Berry phases, and with the electronic permittivity in HSE06", "program": "dft", "known_error": "In our tests of r²SCAN on 200 measured infrared and Raman lines of 41 crystals, half of the frequencies were within 1.6% and nine in ten within 7%, soft ones worst, but no intensity was compared with a measurement; none of those tests was on a magnet."}, "notes": ["In our tests HSE06's electronic permittivity was 5% below the measured one in MnO, and 7 to 25% below PBEsol+U's in four oxides.", "By symmetry, the optical modes are 3Ag + 3Eg + 13Tg, seen in Raman spectra alone; 18Tu, seen in infrared spectra alone; and 5Au + 5Eu, seen in neither.", "Only a few kinds of bond are examined in naming a mode's motion, so it may also stretch others.", "The lines are at their harmonic, transverse frequencies. Stability away from Γ wasn't calculated. Intensities are areas, averaged over directions and for a mole of the formula as it's written. A relative one has the largest as 100, and is null where symmetry forbids the line. Only the main shares of the kinetic energy are given.", "The values leave out spin–orbit coupling.", "The remaining notes are on the crystal's structure and ground state.", "r²SCAN can choose the wrong magnetic order, or give one to a crystal that really has none."], "caution": "The crystal's structure or ground state is in some doubt; see the notes after the results.", "structure": {"origin_choice": 2, "cell": {"a": 7.458}, "sites": [["Ca", "2a", 0.25, 0.25, 0.25], ["Cu", "6d", 0.25, 0.75, 0.75], ["Ga", "4b", 0, 0, 0], ["Sb", "4c", 0.5, 0.5, 0.5], ["O", "24h", 0.0543, 0.573, 0.7498]], "relaxed_in": "r²SCAN", "starting_structure": "a calculated one from the Open Quantum Materials Database"}, "values": {"infrared_active_lines": 18, "strongest_line_cm-1": 505, "its_intensity_km_per_mol": 5012, "total_intensity_km_per_mol": 13729, "highest_polar_longitudinal_frequency_cm-1": 742, "lines": [{"frequency_cm-1": 110, "symmetry": "Tu", "relative_intensity": 2, "raman_active": false, "kinetic_energy": "Sb 45%, O 33%"}, {"frequency_cm-1": 131, "symmetry": "Tu", "relative_intensity": 0, "raman_active": false, "kinetic_energy": "Cu 55%, Sb 28%"}, {"frequency_cm-1": 141, "symmetry": "Tu", "relative_intensity": 8, "raman_active": false, "kinetic_energy": "Ca 33%, Ga 30%"}, {"frequency_cm-1": 144, "symmetry": "Tu", "relative_intensity": 2, "raman_active": false, "kinetic_energy": "Ga 49%, Sb 21%, Cu 17%"}, {"frequency_cm-1": 151, "symmetry": "Tg", "relative_intensity": null, "raman_active": true, "kinetic_energy": "Cu 96%"}, {"frequency_cm-1": 157, "symmetry": "Eu", "relative_intensity": null, "raman_active": false, "kinetic_energy": "Ga 48%, Sb 46%"}, {"frequency_cm-1": 176, "symmetry": "Au", "relative_intensity": null, "raman_active": false, "kinetic_energy": "Sb 47%, Ga 46%"}, {"frequency_cm-1": 179, "symmetry": "Tg", "relative_intensity": null, "raman_active": true, "kinetic_energy": "Ca 74%, Cu 20%"}, {"frequency_cm-1": 182, "symmetry": "Tu", "relative_intensity": 3, "raman_active": false, "kinetic_energy": "Cu 68%, Ca 16%"}, {"frequency_cm-1": 185, "symmetry": "Tg", "relative_intensity": null, "raman_active": true, "kinetic_energy": "Cu 60%, O 40%"}, {"frequency_cm-1": 208, "symmetry": "Tu", "relative_intensity": 0, "raman_active": false, "kinetic_energy": "Cu 32%, Ga 26%, Sb 17%"}, {"frequency_cm-1": 213, "symmetry": "Tg", "relative_intensity": null, "raman_active": true, "kinetic_energy": "Cu 48%, O 30%, Ca 21%"}, {"frequency_cm-1": 225, "symmetry": "Tu", "relative_intensity": 5, "raman_active": false, "kinetic_energy": "O 54%, Ga 37%"}, {"frequency_cm-1": 231, "symmetry": "Tg", "relative_intensity": null, "raman_active": true, "kinetic_energy": "O 92%"}, {"frequency_cm-1": 254, "symmetry": "Au", "relative_intensity": null, "raman_active": false, "kinetic_energy": "Ga 43%, Sb 35%, O 22%"}, {"frequency_cm-1": 255, "symmetry": "Tu", "relative_intensity": 37, "raman_active": false, "kinetic_energy": "Ga 44%, O 43%"}, {"frequency_cm-1": 260, "symmetry": "Eu", "relative_intensity": null, "raman_active": false, "kinetic_energy": "Ga 43%, Sb 39%, O 18%"}, {"frequency_cm-1": 269, "symmetry": "Tg", "relative_intensity": null, "raman_active": true, "kinetic_energy": "O 74%, Cu 25%"}, {"frequency_cm-1": 277, "symmetry": "Tu", "relative_intensity": 14, "raman_active": false, "kinetic_energy": "O 44%, Sb 23%, Ga 20%"}, {"frequency_cm-1": 285, "symmetry": "Eg", "relative_intensity": null, "raman_active": true, "kinetic_energy": "O 100%"}, {"frequency_cm-1": 287, "symmetry": "Tu", "relative_intensity": 4, "raman_active": false, "kinetic_energy": "Sb 44%, O 25%, Ga 21%"}, {"frequency_cm-1": 323, "symmetry": "Tu", "relative_intensity": 0, "raman_active": false, "kinetic_energy": "O 33%, Cu 28%, Ga 23%"}, {"frequency_cm-1": 343, "symmetry": "Tg", "relative_intensity": null, "raman_active": true, "kinetic_energy": "O 77%, Cu 22%"}, {"frequency_cm-1": 362, "symmetry": "Eu", "relative_intensity": null, "raman_active": false, "kinetic_energy": "O 91%"}, {"frequency_cm-1": 369, "symmetry": "Tu", "relative_intensity": 46, "raman_active": false, "kinetic_energy": "O 43%, Cu 20%, Sb 18%"}, {"frequency_cm-1": 417, "symmetry": "Tg", "relative_intensity": null, "raman_active": true, "kinetic_energy": "O 96%", "motion": "stretches Cu–O"}, {"frequency_cm-1": 421, "symmetry": "Tu", "relative_intensity": 1, "raman_active": false, "kinetic_energy": "O 86%", "motion": "stretches Cu–O"}, {"frequency_cm-1": 429, "symmetry": "Ag", "relative_intensity": null, "raman_active": true, "kinetic_energy": "O 100%"}, {"frequency_cm-1": 453, "symmetry": "Au", "relative_intensity": null, "raman_active": false, "kinetic_energy": "O 84%"}, {"frequency_cm-1": 475, "symmetry": "Tg", "relative_intensity": null, "raman_active": true, "kinetic_energy": "O 89%", "motion": "stretches Cu–O"}, {"frequency_cm-1": 504, "symmetry": "Tg", "relative_intensity": null, "raman_active": true, "kinetic_energy": "O 98%", "motion": "stretches Ga–O"}, {"frequency_cm-1": 505, "symmetry": "Tu", "relative_intensity": 100, "raman_active": false, "kinetic_energy": "O 88%", "motion": "stretches Cu–O"}, {"frequency_cm-1": 505, "symmetry": "Eg", "relative_intensity": null, "raman_active": true, "kinetic_energy": "O 100%", "motion": "stretches Ga–O"}, {"frequency_cm-1": 509, "symmetry": "Ag", "relative_intensity": null, "raman_active": true, "kinetic_energy": "O 100%", "motion": "stretches Cu–O"}, {"frequency_cm-1": 518, "symmetry": "Tu", "relative_intensity": 0, "raman_active": false, "kinetic_energy": "O 88%", "motion": "stretches Cu–O"}, {"frequency_cm-1": 535, "symmetry": "Au", "relative_intensity": null, "raman_active": false, "kinetic_energy": "O 97%", "motion": "stretches Cu–O and Ga–O"}, {"frequency_cm-1": 565, "symmetry": "Tg", "relative_intensity": null, "raman_active": true, "kinetic_energy": "O 97%", "motion": "stretches Cu–O"}, {"frequency_cm-1": 577, "symmetry": "Eu", "relative_intensity": null, "raman_active": false, "kinetic_energy": "O 95%", "motion": "stretches Ga–O and Cu–O"}, {"frequency_cm-1": 608, "symmetry": "Eg", "relative_intensity": null, "raman_active": true, "kinetic_energy": "O 100%", "motion": "stretches Cu–O"}, {"frequency_cm-1": 620, "symmetry": "Tu", "relative_intensity": 3, "raman_active": false, "kinetic_energy": "O 92%", "motion": "stretches Ga–O"}, {"frequency_cm-1": 632, "symmetry": "Au", "relative_intensity": null, "raman_active": false, "kinetic_energy": "O 90%"}, {"frequency_cm-1": 644, "symmetry": "Tu", "relative_intensity": 6, "raman_active": false, "kinetic_energy": "O 95%", "motion": "stretches Ga–O"}, {"frequency_cm-1": 652, "symmetry": "Eu", "relative_intensity": null, "raman_active": false, "kinetic_energy": "O 90%"}, {"frequency_cm-1": 662, "symmetry": "Tu", "relative_intensity": 41, "raman_active": false, "kinetic_energy": "O 94%", "motion": "stretches Ga–O"}, {"frequency_cm-1": 690, "symmetry": "Tg", "relative_intensity": null, "raman_active": true, "kinetic_energy": "O 97%", "motion": "stretches Ga–O"}, {"frequency_cm-1": 703, "symmetry": "Tg", "relative_intensity": null, "raman_active": true, "kinetic_energy": "O 100%", "motion": "stretches Ga–O"}, {"frequency_cm-1": 724, "symmetry": "Ag", "relative_intensity": null, "raman_active": true, "kinetic_energy": "O 100%", "motion": "stretches Ga–O"}]}, "ground_state": {"method": "r²SCAN", "program": "dft", "energy_above_hull_meV_per_atom": 32, "magnetic_order": "ferromagnetic"}, "notes_on_the_results": {"notes": ["The Born charges, as means over directions and each element's atoms, are 2.55 for Ca, 1.97 for Cu, 3.65 for Ga, 4.88 for Sb and −2.13 for O. A line's dipole needn't follow from the mean Born charges, since their principal values run from 1.34 to 2.47 for Cu and from −2.73 to −1.55 for O. A flat surface's strongest phonon polariton, at which the permittivity is −1, lies at 718 cm⁻¹, and most of its motion is that of lines of higher frequency than the one at 505 cm⁻¹.", "The remaining notes are on the crystal's structure and ground state.", "Without a U, the gap in r²SCAN of a compound with moments on an open d shell can be several times too narrow."]}, "run_times": {"this_property": ["r²SCAN finite-difference Γ-point phonons with their ground state (40 atoms, 54 k-points, spin-polarised): 18 min on 16 vCPUs (AMD EPYC).", "r²SCAN single point with Berry-phase polarisation, 12 runs (40 atoms, 4×4×4 k-mesh, spin-polarised): 1.9 to 5.2 min each on 16 vCPUs (AMD EPYC), summing to 54 min.", "HSE06 single point (40 atoms, 3×3×3 k-mesh, spin-polarised): 82 s on 16 vCPUs (AMD EPYC).", "HSE06 DFPT permittivity and Born charges with their ground state (40 atoms, 3×3×3 k-mesh, spin-polarised): 8.5 min on 32 vCPUs (AMD EPYC).", "Together these used 24 vCPU-hours."]}}